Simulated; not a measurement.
{"formula": "V3MnRu2", "space_group": "P4/mmm", "property": "plasma frequency and Fermi velocity", "method": {"name": "r²SCAN", "program": "The DFT code and BoltzTraP2 26.3.1", "known_error": "In our tests on 28 metals, its plasma frequencies missed the measured ones by 13% in the median and were mostly too high, most of all in the magnets Fe and FeSn, at 1.7 and 2.6 times the measured."}, "notes": ["BoltzTraP2 interpolated the bands from 1496 irreducible k-points. The sums over the Fermi surface are at 300 K, without spin–orbit coupling. The plasma frequency is Drude's, unscreened. All electrons are taken to have one mean free path λ, which isn't calculated. Correlations that make electrons heavier are left out.", "These are the figures of the magnetic order that is given, and can change much with that order.", "The remaining notes are on the crystal's structure and ground state.", "r²SCAN can give a metal moments that are too large, or that the real one lacks, and can choose the wrong order."], "values": {"plasma_frequency_eV": 4.91, "rms_fermi_velocity_1e5_m_per_s": 3.79, "resistivity_times_mean_free_path_1e-16_ohm_m2": 8.37, "lowest_plasma_frequency_eV": 4.1, "highest_plasma_frequency_eV": 5.27, "resistivity_times_mean_free_path_along_best_axis_1e-16_ohm_m2": 7.21, "resistivity_times_mean_free_path_along_worst_axis_1e-16_ohm_m2": 12.4, "spin_polarisation_of_current_percent": 29}, "structure": {"cell": {"a": 2.986, "c": 8.942}, "sites": [["V", "1a", 0, 0, 0], ["V", "2g", 0, 0, 0.3385], ["Mn", "1d", 0.5, 0.5, 0.5], ["Ru", "2h", 0.5, 0.5, 0.1674]], "relaxed_in": "r²SCAN", "starting_structure": "a calculated one from the Alexandria database"}, "ground_state": {"method": "r²SCAN", "program": "dft", "energy_above_hull_meV_per_atom": 48, "magnetic_order": "ferrimagnetic"}, "notes_on_the_results": {"notes": ["The plasma frequency is 5.27 eV in the ab plane and 4.10 along c, with a root mean square of 4.91.", "The resistivity times λ is 7.21 × 10⁻¹⁶ Ω m² in the ab plane and 12.4 along c, with a harmonic mean of 8.37.", "The mean plasma frequency is 3.94 eV for the majority spin and 2.93 eV for the minority spin, which add in squares. In these sums the two spins have 0.64 and 0.22 states per eV and atom, with root-mean-square velocities of 3.52 and 4.50 × 10⁵ m/s. With one relaxation time, the current's spin polarisation is 29%, in favour of the majority spin."]}, "run_times": {"this_property": ["r²SCAN single point with band energies (6 atoms, 1,152 k-points, bands at 105 k-points, spin-polarised): 29 s on 4 vCPUs (AMD EPYC).", "r²SCAN single point with band energies, 7 runs (6 atoms, 1,152 k-points, spin-polarised): from 14 s (bands at 234 k-points) to 18 s (bands at 320 k-points) on 16 vCPUs (AMD EPYC), summing to 2.0 min.", "BoltzTraP2, band interpolation and Boltzmann transport, 4 runs (6 atoms, 14 bands): from 8 s (105 irreducible k-points) to 27 s (1,496 irreducible k-points) on 4 vCPUs (AMD EPYC), summing to 53 s.", "Together these used 37 vCPU-minutes."]}}